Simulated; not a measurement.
{"formula": "ZrIrSn", "space_group": "P-62c", "property": "relaxed structure and ground state", "method": {"name": "BLYP", "program": "dft", "in_general": "The crystal is relaxed with density functional theory in a plane-wave PAW code, using BLYP, a GGA functional, with spin. DFT starts from a learned potential's guess (PET-MAD or PET-OMat) where that lies near the starting structure, and from the starting structure too where the guess goes far. A few collinear magnetic orders are tried wherever a moment survives, and the relaxation keeps the starting symmetry unless such an order lowers it. All this is at 0 K, for perfectly ordered crystals, without zero-point energy, spin–orbit coupling, a Hubbard U or long-range dispersion forces."}, "values": {"volume_Å3_per_atom": 20.4, "density_g_per_cm3": 10.91, "formation_energy_eV_per_atom": -0.66, "band_gap_eV": 0.0, "magnetic_order": "none"}, "structure": {"cell": {"a": 7.479, "c": 7.581}, "sites": [["Zr", "6h", 0.0161, 0.4016, 0.25], ["Ir", "2b", 0, 0, 0.25], ["Ir", "4f", "1/3", "2/3", 0.5375], ["Sn", "6g", 0.7289, 0, 0]], "relaxed_in": "BLYP", "starting_structure": "a calculated one from the Materials Project", "before_relaxation": {"space_group": "P-62c", "cell": {"a": 7.352, "c": 7.406}, "sites": [["Zr", "6h", 0.0189, 0.4045, 0.25], ["Ir", "2b", 0, 0, 0.25], ["Ir", "4f", "1/3", "2/3", 0.5385], ["Sn", "6g", 0.7296, 0, 0]]}}, "notes_on_the_results": {"notes": ["Relaxed ZrIrSn: space group P-62c, 18 atoms in the primitive cell, 20.40 Å³ per atom, 10.91 g/cm³", "Neighbours: Zr has 5 Ir (2 at 2.89, 1 at 2.95 and 2 at 3.10 Å), 6 Sn (2 at 3.15, 2 at 3.17 and 2 at 3.28 Å) and 4 Zr (2 at 3.80 and 2 at 3.82 Å). Ir1 has 6 Sn at 2.78 Å and 3 Zr at 2.95 Å. Ir2 has 3 Sn at 2.77 Å, 6 Zr (3 at 2.89 and 3 at 3.10 Å) and 1 Ir at 3.22 Å. Sn has 4 Ir (2 at 2.77 and 2 at 2.78 Å) and 6 Zr (2 at 3.15, 2 at 3.17 and 2 at 3.28 Å). The shortest Sn–Sn distance is 3.51 Å.", "Formation energy: −0.660 eV per atom, from hcp Zr (space group P6_3/mmc), fcc Ir (space group Fm-3m) and grey Sn (space group Fd-3m).", "Magnetism: no moments. No lower state came from starting with parallel spins.", "Band gap (BLYP): none, so it is a metal. The density of states at the Fermi level, averaged over about 0.1 eV, is 0.50 per eV per atom."]}, "run_times": {"this_calculation": ["The learned potential PET-MAD, first guess at the structure, which DFT may not use (18 atoms): 11 s on 4 vCPUs (AMD EPYC).", "BLYP single point, 5 runs (18 atoms): from 14 s (5×5×5 k-mesh, light settings) to 41 s (7×7×7 k-mesh) on 4 vCPUs (AMD EPYC), summing to 2.1 min.", "BLYP relaxation (18 atoms, 5×5×5 k-mesh, 7 steps): 19 s on 16 vCPUs (AMD EPYC).", "BLYP single point with band energies (18 atoms, 162 k-points, bands at 80 k-points): 39 s on 16 vCPUs (Intel Xeon).", "Together these used 25 vCPU-minutes."]}}